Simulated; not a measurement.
{"formula": "LaTa2O5N", "space_group": "P1", "property": "electric field gradients and quadrupole couplings", "method": {"name": "r²SCAN", "program": "dft", "known_error": "In our tests on 74 crystals, 83 quadrupole couplings of various elements lay typically 10% from the measured ones, and within 25% four times in five, though small ones can be far off."}, "notes": ["The gradients are for atoms at rest. Vzz is the tensor's principal value of largest size. A coupling is the size of eQVzz/h, for the isotope's tabulated quadrupole moment Q (Stone, IAEA, INDC(NDS)-0833, 2021). A site's number counts its element's sites in the structure's order.", "Spin–orbit coupling is left out, which can move the gradients at and beside Ta. In our tests it moved some heavy elements' by next to nothing, and Bi's in Bi₂Se₃ by over half.", "The remaining notes are on the crystal's structure and ground state.", "The gap in r²SCAN is typically 20 to 30% too narrow, by our tests."], "caution": "Some of these results are doubtful; see the notes after them.", "structure": {"cell": {"a": 5.506, "b": 7.677, "c": 11.165, "alpha": 89.94, "beta": 89.67, "gamma": 89.98}, "sites": [["La", "1a", 0, 0, 0], ["La", "1a", 0.0871, 0.5043, 0.9216], ["La", "1a", 0.4954, 0.5048, 0.4315], ["La", "1a", 0.5944, 0.9994, 0.4998], ["Ta", "1a", 0.0075, 0.7513, 0.3214], ["Ta", "1a", 0.0109, 0.258, 0.3213], ["Ta", "1a", 0.0794, 0.2445, 0.6083], ["Ta", "1a", 0.0921, 0.7549, 0.6114], ["Ta", "1a", 0.5041, 0.2547, 0.1087], ["Ta", "1a", 0.5056, 0.7458, 0.1071], ["Ta", "1a", 0.5787, 0.261, 0.8189], ["Ta", "1a", 0.5798, 0.7597, 0.8117], ["O", "1a", 0.1771, 0.1939, 0.1723], ["O", "1a", 0.1776, 0.8101, 0.1719], ["O", "1a", 0.185, 0.5013, 0.5831], ["O", "1a", 0.2715, 0.2163, 0.4378], ["O", "1a", 0.2727, 0.7891, 0.4341], ["O", "1a", 0.3177, 0.2153, 0.9412], ["O", "1a", 0.3213, 0.7881, 0.9414], ["O", "1a", 0.3977, 0.5009, 0.0881], ["O", "1a", 0.4153, 0.1995, 0.6725], ["O", "1a", 0.5856, 0.0021, 0.1088], ["O", "1a", 0.6681, 0.6995, 0.2529], ["O", "1a", 0.6699, 0.3033, 0.2527], ["O", "1a", 0.6975, 0.0009, 0.8476], ["O", "1a", 0.7704, 0.2855, 0.9924], ["O", "1a", 0.7786, 0.7166, 0.9983], ["O", "1a", 0.8183, 0.288, 0.4862], ["O", "1a", 0.822, 0.7164, 0.4825], ["O", "1a", 0.8927, 0.0019, 0.3352], ["O", "1a", 0.9183, 0.3049, 0.7566], ["O", "1a", 0.9201, 0.6978, 0.7576], ["N", "1a", 0.0901, 0.5016, 0.3124], ["N", "1a", 0.4201, 0.8059, 0.6682], ["N", "1a", 0.5052, 0.5012, 0.8223], ["N", "1a", 0.9943, 0.0029, 0.6085]], "relaxed_in": "r²SCAN", "starting_structure": "a calculated one from the Materials Project"}, "values": {"sites": {"La1": {"Vzz_1e21_V_per_m2": 17.0, "asymmetry": 0.26, "isotope": "139La", "quadrupole_coupling_size_MHz": 84.5, "highest_NQR_line_MHz": 18.0}, "La2": {"Vzz_1e21_V_per_m2": 13.2, "asymmetry": 0.19, "isotope": "139La", "quadrupole_coupling_size_MHz": 65.6, "highest_NQR_line_MHz": 14.0}, "La3": {"Vzz_1e21_V_per_m2": 16.6, "asymmetry": 0.37, "isotope": "139La", "quadrupole_coupling_size_MHz": 82.6, "highest_NQR_line_MHz": 17.4}, "La4": {"Vzz_1e21_V_per_m2": 13.0, "asymmetry": 0.42, "isotope": "139La", "quadrupole_coupling_size_MHz": 64.9, "highest_NQR_line_MHz": 13.7}, "Ta1": {"Vzz_1e21_V_per_m2": -26.1, "asymmetry": 0.3, "isotope": "181Ta", "quadrupole_coupling_size_MHz": 2001, "highest_NQR_line_MHz": 425}, "Ta2": {"Vzz_1e21_V_per_m2": -32.0, "asymmetry": 0.23, "isotope": "181Ta", "quadrupole_coupling_size_MHz": 2456, "highest_NQR_line_MHz": 523}, "Ta3": {"Vzz_1e21_V_per_m2": -33.5, "asymmetry": 0.27, "isotope": "181Ta", "quadrupole_coupling_size_MHz": 2569, "highest_NQR_line_MHz": 546}, "Ta4": {"Vzz_1e21_V_per_m2": -25.9, "asymmetry": 0.93, "isotope": "181Ta", "quadrupole_coupling_size_MHz": 1986, "highest_NQR_line_MHz": 386}, "Ta5": {"Vzz_1e21_V_per_m2": 7.48, "asymmetry": 0.07, "isotope": "181Ta", "quadrupole_coupling_size_MHz": 573, "highest_NQR_line_MHz": 123}, "Ta6": {"Vzz_1e21_V_per_m2": -7.46, "asymmetry": 0.33, "isotope": "181Ta", "quadrupole_coupling_size_MHz": 572, "highest_NQR_line_MHz": 121}, "Ta7": {"Vzz_1e21_V_per_m2": -29.3, "asymmetry": 0.3, "isotope": "181Ta", "quadrupole_coupling_size_MHz": 2249, "highest_NQR_line_MHz": 478}, "Ta8": {"Vzz_1e21_V_per_m2": -25.2, "asymmetry": 0.17, "isotope": "181Ta", "quadrupole_coupling_size_MHz": 1929, "highest_NQR_line_MHz": 412}, "O1": {"Vzz_1e21_V_per_m2": -3.07, "asymmetry": 0.5, "isotope": "17O", "quadrupole_coupling_size_MHz": 1.9, "highest_NQR_line_MHz": 0.546}, "O2": {"Vzz_1e21_V_per_m2": -2.67, "asymmetry": 0.49, "isotope": "17O", "quadrupole_coupling_size_MHz": 1.65, "highest_NQR_line_MHz": 0.475}, "O3": {"Vzz_1e21_V_per_m2": 2.21, "asymmetry": 0.91, "isotope": "17O", "quadrupole_coupling_size_MHz": 1.37, "highest_NQR_line_MHz": 0.367}, "O4": {"Vzz_1e21_V_per_m2": -2.14, "asymmetry": 0.42, "isotope": "17O", "quadrupole_coupling_size_MHz": 1.33, "highest_NQR_line_MHz": 0.385}, "O5": {"Vzz_1e21_V_per_m2": 1.41, "asymmetry": 0.99, "isotope": "17O", "quadrupole_coupling_size_MHz": 0.87, "highest_NQR_line_MHz": 0.231}, "O6": {"Vzz_1e21_V_per_m2": -1.93, "asymmetry": 0.32, "isotope": "17O", "quadrupole_coupling_size_MHz": 1.2, "highest_NQR_line_MHz": 0.352}, "O7": {"Vzz_1e21_V_per_m2": 1.62, "asymmetry": 0.96, "isotope": "17O", "quadrupole_coupling_size_MHz": 1.0, "highest_NQR_line_MHz": 0.266}, "O8": {"Vzz_1e21_V_per_m2": 2.48, "asymmetry": 0.62, "isotope": "17O", "quadrupole_coupling_size_MHz": 1.54, "highest_NQR_line_MHz": 0.433}, "O9": {"Vzz_1e21_V_per_m2": -3.79, "asymmetry": 0.37, "isotope": "17O", "quadrupole_coupling_size_MHz": 2.35, "highest_NQR_line_MHz": 0.687}, "O10": {"Vzz_1e21_V_per_m2": -2.29, "asymmetry": 0.8, "isotope": "17O", "quadrupole_coupling_size_MHz": 1.42, "highest_NQR_line_MHz": 0.388}, "O11": {"Vzz_1e21_V_per_m2": -2.19, "asymmetry": 0.57, "isotope": "17O", "quadrupole_coupling_size_MHz": 1.36, "highest_NQR_line_MHz": 0.385}, "O12": {"Vzz_1e21_V_per_m2": -2.6, "asymmetry": 0.46, "isotope": "17O", "quadrupole_coupling_size_MHz": 1.61, "highest_NQR_line_MHz": 0.465}, "O13": {"Vzz_1e21_V_per_m2": 2.49, "asymmetry": 0.53, "isotope": "17O", "quadrupole_coupling_size_MHz": 1.54, "highest_NQR_line_MHz": 0.44}, "O14": {"Vzz_1e21_V_per_m2": -1.91, "asymmetry": 0.27, "isotope": "17O", "quadrupole_coupling_size_MHz": 1.18, "highest_NQR_line_MHz": 0.349}, "O15": {"Vzz_1e21_V_per_m2": -1.0, "asymmetry": 0.33, "isotope": "17O", "quadrupole_coupling_size_MHz": 0.621, "highest_NQR_line_MHz": 0.182}, "O16": {"Vzz_1e21_V_per_m2": -2.73, "asymmetry": 0.26, "isotope": "17O", "quadrupole_coupling_size_MHz": 1.69, "highest_NQR_line_MHz": 0.501}, "O17": {"Vzz_1e21_V_per_m2": -2.04, "asymmetry": 0.53, "isotope": "17O", "quadrupole_coupling_size_MHz": 1.26, "highest_NQR_line_MHz": 0.36}, "O18": {"Vzz_1e21_V_per_m2": 1.55, "asymmetry": 0.62, "isotope": "17O", "quadrupole_coupling_size_MHz": 0.96, "highest_NQR_line_MHz": 0.27}, "O19": {"Vzz_1e21_V_per_m2": -3.71, "asymmetry": 0.35, "isotope": "17O", "quadrupole_coupling_size_MHz": 2.3, "highest_NQR_line_MHz": 0.673}, "O20": {"Vzz_1e21_V_per_m2": -2.84, "asymmetry": 0.82, "isotope": "17O", "quadrupole_coupling_size_MHz": 1.76, "highest_NQR_line_MHz": 0.48}, "N1": {"Vzz_1e21_V_per_m2": -3.62, "asymmetry": 0.34, "Vzz_axis": "along b (towards a neighbouring Ta)", "isotope": "14N", "quadrupole_coupling_size_MHz": 1.79, "highest_NQR_line_MHz": 1.49}, "N2": {"Vzz_1e21_V_per_m2": -1.74, "asymmetry": 0.8, "Vzz_axis": "at 18° to its shortest bond (to Ta)", "isotope": "14N", "quadrupole_coupling_size_MHz": 0.862, "highest_NQR_line_MHz": 0.82}, "N3": {"Vzz_1e21_V_per_m2": -2.89, "asymmetry": 0.62, "Vzz_axis": "towards a neighbouring Ta", "isotope": "14N", "quadrupole_coupling_size_MHz": 1.43, "highest_NQR_line_MHz": 1.29}, "N4": {"Vzz_1e21_V_per_m2": -3.08, "asymmetry": 0.56, "Vzz_axis": "along b (towards a neighbouring Ta)", "isotope": "14N", "quadrupole_coupling_size_MHz": 1.52, "highest_NQR_line_MHz": 1.35}}}, "ground_state": {"method": "r²SCAN", "program": "dft", "energy_above_hull_meV_per_atom": 37, "magnetic_order": "none"}, "notes_on_the_results": {"notes": ["By Löwdin's projections, N1's p orbital along the axis of Vzz holds 1.47 electrons, and the two across it 1.36 each on average; N3's p orbital along the axis of Vzz holds 1.45 electrons, and the two across it 1.37 each on average; N4's p orbital along the axis of Vzz holds 1.45 electrons, and the two across it 1.36 each on average. These counts move charge from anions to cations, so they compare only between sites with like neighbours, and to about 0.03 electron. In our tests an imbalance of under 0.2 electron followed the gradient poorly.", "Where the asymmetry is near 1, Vzz's sign and axis say little.", "The remaining notes are on the crystal's structure and ground state.", "Another structure of this formula, one from the Materials Project in space group P2_1, lies 11 meV per atom below the crystal."]}, "run_times": {"this_property": ["r²SCAN single point with electric field gradients (36 atoms, 84 k-points): 44 s on 16 vCPUs (Intel Xeon).", "r²SCAN single point (36 atoms, 84 k-points): 1.7 min on 16 vCPUs (Intel Xeon).", "Together these used 39 vCPU-minutes."]}}